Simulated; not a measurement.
{"formula": "CdZn7Se8", "space_group": "F-43m", "property": "surface energy and band edges", "of": {"face": "(2 1 0)", "terminations": ["Zn (out of 4 Zn), with Se at 0.74 Å, CdZn2 (out of CdZn3) at 1.29 Å, 3 Se at 1.94 Å, 3 Zn (out of 4 Zn) at 2.57 Å and 3 Se at 3.20 Å beneath it as cut", "Zn (out of 4 Zn), with Se at 0.74 Å, Zn (out of CdZn3) at 1.28 Å, 3 Se at 1.94 Å, 3 Zn (out of 4 Zn) at 2.57 Å and 3 Se at 3.20 Å beneath it as cut"]}, "method": {"name": "r²SCAN on a slab", "program": "dft"}, "notes": ["The cut isn't flat, but goes round some atoms.", "The cut breaks 8.2 Zn–Se (2.47 to 2.48 Å) and 2.7 Cd–Se (2.60 Å) bonds per nm², for the two new faces together.", "The slab's two sides differ, so its energy and stress are their means, and any pair of numbers is in the order of the terminations.", "The slab is bare and stoichiometric. A learned potential (PET-OMat) chose its cut.", "The remaining notes are on the crystal's structure and ground state.", "The gap in r²SCAN is typically 20 to 30% too narrow, by our tests."], "caution": "Some of these results are doubtful; see the notes after them.", "values": {"mean_surface_energy_J_per_m2": null, "ionisation_energy_eV": null, "electron_affinity_eV": null}, "structure": {"cell": {"a": 11.452}, "sites": [["Cd", "4a", 0, 0, 0], ["Zn", "4b", 0.5, 0.5, 0.5], ["Zn", "24g", 0.0007, 0.25, 0.25], ["Se", "16e", 0.3749, 0.3749, 0.3749], ["Se", "16e", 0.8692, 0.8692, 0.8692]], "relaxed_in": "r²SCAN", "starting_structure": "an ordered model of a disordered alloy, made by putting other elements into a structure from the Materials Project or the Crystallography Open Database and relaxing it with the learned potential PET-OMat", "slab": {"atoms": 96, "thickness_A": 15.4, "surface_cell": {"a": 11.45, "b": 14.03, "gamma": 114.1}}}, "ground_state": {"method": "r²SCAN", "program": "dft", "energy_above_hull_meV_per_atom": 12, "magnetic_order": "none"}, "notes_on_the_results": {"notes": ["As cut, the slab has an electric field inside, from a polar cut or from charge that passes between its sides, and it wasn't relaxed. Another termination of this face needn't have one. Such a field tilts a slab's levels, and makes its energy depend on its thickness. So its figures are unreliable, and none is given as a value."], "on_the_method": {"known_error": "None applies, since it gives no value."}}, "run_times": {"this_property": ["The learned potential PET-OMat, first guess at the structure, which DFT may not use (16 atoms): 12 s on 4 vCPUs (Intel Xeon).", "The learned potential PET-OMat, screening and relaxations of candidate slabs, 4 runs (at most 128 atoms): from 38 s (1 face) to 3.4 min (7 faces) on 16 vCPUs, summing to 8.9 min.", "r²SCAN single point, 17 runs: from 20 s (48 atoms, 9 k-points, cell with vacuum) to 7.7 min (96 atoms, 21 k-points, cell with vacuum) on 16 vCPUs, summing to 46 min.", "r²SCAN single point, 7 runs: from 12 s (16 atoms, 40 k-points) to 95 s (48 atoms, 6 k-points, cell with vacuum) on 4 vCPUs, summing to 4.1 min.", "r²SCAN relaxation in a fixed cell, 6 runs (4 k-points, cell with vacuum): from 12 s (32 atoms, 4 steps) to 2.3 min (96 atoms, 5 steps) on 16 vCPUs, summing to 5.9 min.", "r²SCAN single point with band energies, 3 runs (cell with vacuum): from 33 s (48 atoms, 9 k-points, bands at 11 k-points) to 4.5 min (96 atoms, 4 k-points, bands at 14 k-points) on 16 vCPUs (AMD EPYC), summing to 8.3 min.", "r²SCAN single point with band energies (16 atoms, 3×3×3 k-mesh, bands at 1 k-point): 8 s on 4 vCPUs (AMD EPYC).", "HSE06 single point (16 atoms, 3×3×3 k-mesh): 20 s on 16 vCPUs (AMD EPYC).", "HSE06 single point, 2 runs (4 k-points, cell with vacuum): 7.2 min (32 atoms) and 54 min (48 atoms) on 16 vCPUs (AMD EPYC).", "HSE06 single point (64 atoms, 2 k-points, cell with vacuum): 32 min on 32 vCPUs (Intel Xeon).", "Together these used 52 vCPU-hours.", "These runs were for 6 cuts of its faces together."]}}